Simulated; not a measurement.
{"formula": "Ba6RhPtAu2", "space_group": "R3", "property": "plasma frequency and Fermi velocity", "method": {"name": "r²SCAN", "program": "The DFT code and BoltzTraP2 26.3.1", "known_error": "In our tests on 28 metals, its plasma frequencies missed the measured ones by 13% in the median and were mostly too high, most of all in the magnets Fe and FeSn, at 1.7 and 2.6 times the measured."}, "notes": ["BoltzTraP2 interpolated the bands from 825 irreducible k-points. The sums over the Fermi surface are at 300 K, without spin–orbit coupling. The plasma frequency is Drude's, unscreened. All electrons are taken to have one mean free path λ, which isn't calculated. Correlations that make electrons heavier are left out."], "structure": {"cell": {"a": 7.957, "c": 22.248}, "sites": [["Ba", "9b", 0.0002, 0.3646, 0], ["Ba", "9b", 0.0091, 0.6403, 0.4981], ["Rh", "3a", 0, 0, 0.7443], ["Pt", "3a", 0, 0, 0.2453], ["Au", "3a", 0, 0, 0.4287], ["Au", "3a", 0, 0, 0.9289]], "relaxed_in": "r²SCAN", "starting_structure": "a calculated one from the Alexandria database"}, "values": {"plasma_frequency_eV": 1.94, "rms_fermi_velocity_1e5_m_per_s": 2.82, "resistivity_times_mean_free_path_1e-16_ohm_m2": 40.7, "lowest_plasma_frequency_eV": 1.88, "highest_plasma_frequency_eV": 2.07, "resistivity_times_mean_free_path_along_best_axis_1e-16_ohm_m2": 38.8, "resistivity_times_mean_free_path_along_worst_axis_1e-16_ohm_m2": 41.7}, "ground_state": {"method": "r²SCAN", "program": "dft", "energy_above_hull_meV_per_atom": 46, "magnetic_order": "none"}, "notes_on_the_results": {"notes": ["The plasma frequency is 1.88 eV in the ab plane and 2.07 along c, with a root mean square of 1.94. On their own k-mesh, these sums have 0.74 states per eV and atom at the Fermi level.", "The resistivity times λ is 41.7 × 10⁻¹⁶ Ω m² in the ab plane and 38.8 along c, with a harmonic mean of 40.7."]}, "run_times": {"this_property": ["r²SCAN single point with band energies, 7 runs (10 atoms, 5×5×5 k-mesh): from 15 s (bands at 40 k-points) to 63 s (bands at 825 k-points) on 16 vCPUs (AMD EPYC), summing to 4.9 min.", "BoltzTraP2, band interpolation and Boltzmann transport, 4 runs (10 atoms, 6 bands): from 3 s (40 irreducible k-points) to 4 s (825 irreducible k-points) on 4 vCPUs (AMD EPYC), summing to 13 s.", "Together these used 80 vCPU-minutes."]}}